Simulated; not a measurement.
{"step": "SiHF* → SiH* + F*", "face": "Mo(111)", "about": "Part of a network of reactions for the thermal atomic layer deposition of Mo on itself. The slab was cut from the crystal at rev-vdW-DF2's lattice (a = 3.149 Å), and is 9.7 Å thick, with its lowest 50% of atoms held. In rev-vdW-DF2 its surface energy is 8% above that of the lowest face that was tried, (110). In rev-vdW-DF2's tests of this slab with Cl, CO and an adatom, a finer k-mesh than the energies' moved an energy of adsorption by up to 0.03 eV (1.5%), a wider cell (where the site was the same) by 0.010 eV (0.6%), and more held layers by 0.06 eV (3.7%), where the percentages are of those energies' mean size.", "method": "Plane-wave PAW DFT in our DFT code. rev-vdW-DF2 made the structures and vibrations, from starts that learned potentials proposed, and r²SCAN+rVV10, optB88-vdW and RPBE are single points on those structures. optB88-vdW is close kin to rev-vdW-DF2, so their agreement shows little, and RPBE has no dispersion, so it binds large fragments too weakly. A star marks what is adsorbed. Each fragment is alone in its cell on a clean face, where a film that grows is crowded and rough. Energies are electronic, with no zero-point energy unless they say so. The slab is Mo84, with its lowest 42 atoms held, in a cell of 1.20 nm² by 25 Å, with a dipole correction. Its k-mesh is 2×2 shifted for structures and 3×3 shifted for energies, which are extrapolated from a Gaussian smearing of 0.2 eV. Each energy had a search for lower electronic states. rev-vdW-DF2's also tested for a magnet, and the other methods have spin only where it found one. Wavenumbers are with the slab held still, so by the reduced mass the stretch of a bond to one of its atoms is too low, by up to about half where that atom is much the lighter. Reactants and products are each at their lowest found, and apart, from runs that aren't among those timed here. Atoms count as bonded within 1.22 times the sum of their covalent radii plus 0.1 Å, and hollows of different stacking aren't told apart.", "search": "The learned potential PET-MAD began 18 scans and 40 guesses with the bonds half made, and refined the lowest, which it also tried at 24 other places. Another learned potential climbed from 32 copies of the lowest tops. DFT tried 1 of the lowest paths, and a lower one may exist. Moves between sites and conformers are taken to be faster than the step. One calculator jumped between all these structures, which is the likely cause of any warning on its trajectory's energy.", "known_errors": ["Against 15 barriers of small molecules on Ru, Rh, Ir and NiAl, derived from measurements (three are those of functionals that match molecular beams, one of them RPBE), the mean absolute error was 0.41 eV (46% of the mean size) in rev-vdW-DF2, 0.50 (55%) in r²SCAN+rVV10, 0.35 (39%) in optB88-vdW and 0.16 (18%) in RPBE. On average rev-vdW-DF2 put the 7 from the gas 0.56 eV (77%) too low, the 5 splittings on the surface 0.29 eV (31%) too low and the 3 recombinations 0.28 eV (22%) too high. In rev-vdW-DF2, 29 differences between them of over 0.2 eV (0.87 on average) were 58% off, and 86% had the right sign. So rev-vdW-DF2 missed our pass mark (0.2 eV and 25%, with differences under 50% off and 85% right in sign). RPBE met it. Trends between faces are barely tested. No measured case had a halogen, a precursor or a large ligand, or was on Mo or a silicide.", "A random 162 steps were searched again on PET-MAD alone, about three times as hard and from another seed. In rev-vdW-DF2 its top was over 0.1 eV lower (about 14% of a typical barrier) in 24, and that much higher in 11. Only 10 of the lower ones were converged saddles that lead to the products, and those were at most 0.5 eV lower.", "As a test of the program alone, VASP made r²SCAN+rVV10 single points on the same structures for 1099 steps of smaller fragments without spin. Its barriers differed from our DFT code's by a mean 0.004 eV (0.6% of their mean size), and by at most 0.03."], "outcome": "The top is a saddle that was converged on DFT's forces, with a negative curvature along its mode. DFT relaxations from its two sides gave the structures before and after it. Those could stop at 0.05 eV/Å, so either may be a shelf and no true minimum.", "top_above_the_reactants_eV": {"rev-vdW-DF2": 0.2, "r²SCAN+rVV10": 0.26, "optB88-vdW": 0.2, "RPBE": 0.16, "range": "0.10 eV, 49% of their mean size (0.06 eV without RPBE)"}, "reaction_energy_eV": {"rev-vdW-DF2": -0.33, "r²SCAN+rVV10": -0.3, "optB88-vdW": -0.35, "RPBE": -0.48, "range": "0.18 eV, 49% of their mean size (0.05 eV without RPBE)", "signs": "agree"}, "rates": {"about": "By transition-state theory, at kT/h over the highest in free energy of the top and the two sides, with no tunnelling, diffusion or count of equivalent paths. Where two fragments meet, a constant is per site, and is to be multiplied by both coverages. The adsorbate's atoms vibrate harmonically on a rigid slab, with imaginary modes and those under 50 cm⁻¹ raised to that, which understates the entropy of what is loosely bound.", "°C": [200, 300, 400], "forward": {"rev-vdW-DF2_zero_point_change_to_the_top_eV": -0.03, "rev-vdW-DF2_prefactor_over_the_top_at_300_°C_per_s": "5.9e+12", "log10_rate_constant_per_s": {"rev-vdW-DF2": [10.9, 11.3, 11.5], "r²SCAN+rVV10": [10.3, 10.7, 11.1], "optB88-vdW": [10.9, 11.3, 11.5], "RPBE": [11.4, 11.6, 11.8], "range": [1.1, 0.9, 0.7], "range_without_RPBE": [0.6, 0.6, 0.4]}}, "backward": {"rev-vdW-DF2_zero_point_change_to_the_top_eV": 0.0, "rev-vdW-DF2_prefactor_over_the_top_at_300_°C_per_s": "2.0e+12", "log10_rate_constant_per_s": {"rev-vdW-DF2": [6.7, 7.7, 8.4], "r²SCAN+rVV10": [6.4, 7.4, 8.1], "optB88-vdW": [6.5, 7.5, 8.2], "RPBE": [5.5, 6.7, 7.6], "range": [1.2, 1.0, 0.8], "range_without_RPBE": [0.3, 0.3, 0.3]}}}, "in_rev-vdW-DF2": {"apart": {"SiHF*": "F to 1 Mo; Si to 7 Mo; H to 1 Mo", "F*": "F to 1 Mo", "SiH*": "Si to 7 Mo; H to 1 Mo"}, "along_the_path": {"before": {"eV_against_the_top_on_the_structures_mesh": -0.19, "parting_F1–Si2_Å": 1.75, "bonded": "F to 1 Mo; Si to 7 Mo; H to 1 Mo"}, "top": {"eV_against_the_top_on_the_structures_mesh": 0.0, "parting_F1–Si2_Å": 2.27, "bonded": "F to 1 Mo; Si to 7 Mo; H to 1 Mo"}, "after": {"eV_against_the_top_on_the_structures_mesh": -0.33, "parting_F1–Si2_Å": 3.43, "bonded": "F to 1 Mo; Si to 7 Mo; H to 1 Mo"}}, "at_the_top": {"bonds_to_the_slab_Å": {"F1–Mo(s)": [2.02], "Si2–Mo(s)": [2.5, 2.53, 2.66, 2.84, 2.9, 3.03, 3.19], "H3–Mo(s)": [1.96]}, "own_bonds_Å": {"F1–Si2": 2.27, "Si2–H3": 1.64}, "bader_charge_e": -0.94, "bader_charges_e": {"F1": -0.72, "Si2": 0.36, "H3": -0.58}, "work_function_eV": {"clean": 4.27, "with_it": 4.58}, "d_band_centre_of_the_bonded_atoms_when_clean_eV": -0.17, "largest_move_of_a_slab_atom_Å": 0.18, "wavenumbers_cm-1": "165i 108 159 244 288 425 453 1002 1390", "structure_Å": "F1 0.00 0.00 1.97; Si2 -1.91 0.55 0.88; H3 -2.48 -0.77 1.66; Mo(s) 0.81 -0.08 0.13; Mo(s) -1.70 0.42 -1.61; Mo(s) -4.25 0.92 -0.69; Mo(s) -0.86 -2.00 -0.71; Mo(s) -0.03 2.34 -0.69; Mo(s) -2.56 2.85 0.04; Mo(s) -3.37 -1.52 0.08"}}, "run_times": ["a search for a fragment's poses with the learned potential PET-MAD (87 atoms): 170 s on 16 vCPUs (AMD EPYC).", "a search for a step's saddles with the learned potential PET-MAD (87 atoms): 610 s on 16 vCPUs (Intel Xeon).", "rev-vdW-DF2 search for a saddle and its ends in our DFT code, with the learned potential PET-MAD choosing the steps (87 atoms): 444 s on 16 vCPUs (AMD EPYC).", "rev-vdW-DF2 relaxation of a slab in our DFT code (84 atoms): 71 s on 16 vCPUs (Intel Xeon).", "rev-vdW-DF2 single point on a slab in our DFT code, with a search for lower electronic states, 3 runs (84 to 87 atoms): 55 to 1,250 s each on 16 vCPUs (AMD EPYC, Intel Xeon).", "r²SCAN+rVV10 single point on a slab in our DFT code, with a search for lower electronic states, 2 runs (84 to 87 atoms): 183 to 503 s each on 16 vCPUs (AMD EPYC, Intel Xeon).", "optB88-vdW single point on a slab in our DFT code, with a search for lower electronic states, 2 runs (84 to 87 atoms): 81 to 382 s each on 16 vCPUs (Intel Xeon).", "RPBE single point on a slab in our DFT code, with a search for lower electronic states, 2 runs (84 to 87 atoms): 168 to 198 s each on 16 vCPUs (Intel Xeon).", "searches for saddles and their ends with a learned potential, and not DFT (87 atoms): 19 s on one shared H100.", "rev-vdW-DF2 force constants of an adsorbate by finite differences in our DFT code (87 atoms): 905 s on 16 vCPUs (Intel Xeon)."]}